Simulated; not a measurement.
{"series": "cyclo[CCHCH(O)CH2CH2CH]* + O* → cyclo[CCCH2CH2CH(O)CH]* + OH*, on the clean faces of conductors", "what_changes": "the face", "about": "These values are gathered from the members' own records, and the series may have further members that aren't given here. A pair of members is compared in the methods that have both. The methods disagree on it if two put it in opposite orders, each by more than any stated margin, and it's otherwise too close to tell if one is within that margin. Signs are counted likewise. A percentage is null where the mean size is within the margin. Agreement between methods doesn't show that they're right.", "quantities": [{"quantity": "the reaction's energy, in eV", "methods_and_checks": ["Plane-wave PAW DFT. rev-vdW-DF2 made the structures and vibrations, from starts that learned potentials proposed, and r²SCAN+rVV10, optB88-vdW and RPBE are single points on those structures. optB88-vdW is close kin to rev-vdW-DF2, so their agreement shows little, and RPBE has no dispersion, so it binds large fragments too weakly. A star marks what is adsorbed. Each fragment is alone in its cell on a clean face, where a film that grows is crowded and rough. Energies are electronic, with no zero-point energy unless they say so. Against 9 binding energies of H, O and small molecules on Ru, Rh and Ir, derived from measurements, the mean absolute error was 0.33 eV (29% of the mean size) in rev-vdW-DF2, 0.49 (43%) in r²SCAN+rVV10, 0.33 (29%) in optB88-vdW and 0.29 (25%) in RPBE. In rev-vdW-DF2, all of them were too strong. RPBE's error is mostly that of NH₃ and two alkanes, which it binds too weakly or not at all. In rev-vdW-DF2, 7 differences between them of over 0.2 eV (0.61 on average) were 25% off, and 100% had the right sign. So rev-vdW-DF2 missed our pass mark (0.2 eV and 25%, with differences under 50% off and 85% right in sign). Trends between faces are barely tested. No measured case had a halogen, a precursor or a large ligand, or was on Mo or a compound."], "members": [{"member": "Ru(0001)", "rev-vdW-DF2": 0.53, "r²SCAN+rVV10": 0.51, "optB88-vdW": 0.65, "RPBE": 0.6}, {"member": "W(110)", "rev-vdW-DF2": 0.37, "r²SCAN+rVV10": 0.33, "optB88-vdW": 0.41, "RPBE": 0.38}], "agreement": {"margin": 0.05, "all methods but RPBE": {"on_each_member's_sign": {"agree": 2, "disagree": 0}, "on_each_pair's_order": {"agree": 1, "disagree": 0}}, "all methods": {"on_each_member's_sign": {"agree": 2, "disagree": 0}, "on_each_pair's_order": {"agree": 1, "disagree": 0}}, "r²SCAN+rVV10 against rev-vdW-DF2": {"on_each_member's_sign": {"agree": 2, "disagree": 0}, "on_each_pair's_order": {"agree": 1, "disagree": 0}, "mean_difference": -0.03, "mean_absolute_difference_as_percent_of_the_mean_size": 6.7, "mean_absolute_difference_in_changes_between_members_as_percent_of_their_mean_size": 12.5}, "optB88-vdW against rev-vdW-DF2": {"on_each_member's_sign": {"agree": 2, "disagree": 0}, "on_each_pair's_order": {"agree": 1, "disagree": 0}, "mean_difference": 0.08, "mean_absolute_difference_as_percent_of_the_mean_size": 17.8, "mean_absolute_difference_in_changes_between_members_as_percent_of_their_mean_size": 50.0}, "RPBE against rev-vdW-DF2": {"on_each_member's_sign": {"agree": 2, "disagree": 0}, "on_each_pair's_order": {"agree": 1, "disagree": 0}, "mean_difference": 0.04, "mean_absolute_difference_as_percent_of_the_mean_size": 8.9, "mean_absolute_difference_in_changes_between_members_as_percent_of_their_mean_size": 37.5}}}, {"quantity": "the barrier, as the rise from the reactants to the highest of them, the top and the products, in eV", "methods_and_checks": ["Plane-wave PAW DFT. rev-vdW-DF2 made the structures and vibrations, from starts that learned potentials proposed, and r²SCAN+rVV10, optB88-vdW and RPBE are single points on those structures. optB88-vdW is close kin to rev-vdW-DF2, so their agreement shows little, and RPBE has no dispersion, so it binds large fragments too weakly. A star marks what is adsorbed. Each fragment is alone in its cell on a clean face, where a film that grows is crowded and rough. Energies are electronic, with no zero-point energy unless they say so. Against 15 barriers of small molecules on Ru, Rh, Ir and NiAl, derived from measurements (three are those of functionals that match molecular beams, one of them RPBE), the mean absolute error was 0.41 eV (46% of the mean size) in rev-vdW-DF2, 0.50 (55%) in r²SCAN+rVV10, 0.35 (39%) in optB88-vdW and 0.16 (18%) in RPBE. On average rev-vdW-DF2 put the 7 from the gas 0.56 eV (77%) too low, the 5 splittings on the surface 0.29 eV (31%) too low and the 3 recombinations 0.28 eV (22%) too high. In rev-vdW-DF2, 29 differences between them of over 0.2 eV (0.87 on average) were 58% off, and 86% had the right sign. So rev-vdW-DF2 missed our pass mark (0.2 eV and 25%, with differences under 50% off and 85% right in sign). RPBE met it. Trends between faces are barely tested. No measured case had a halogen, a precursor or a large ligand, or was on Mo or a silicide."], "members": [{"member": "Ru(0001)", "rev-vdW-DF2": 1.42, "r²SCAN+rVV10": 1.49, "optB88-vdW": 1.52, "RPBE": 1.53}, {"member": "W(110)", "rev-vdW-DF2": 1.11, "r²SCAN+rVV10": 1.17, "optB88-vdW": 1.17, "RPBE": 1.15}], "agreement": {"margin": 0.05, "all methods but RPBE": {"on_each_member's_sign": {"agree": 2, "disagree": 0}, "on_each_pair's_order": {"agree": 1, "disagree": 0}}, "all methods": {"on_each_member's_sign": {"agree": 2, "disagree": 0}, "on_each_pair's_order": {"agree": 1, "disagree": 0}}, "r²SCAN+rVV10 against rev-vdW-DF2": {"on_each_member's_sign": {"agree": 2, "disagree": 0}, "on_each_pair's_order": {"agree": 1, "disagree": 0}, "mean_difference": 0.065, "mean_absolute_difference_as_percent_of_the_mean_size": 5.1, "mean_absolute_difference_in_changes_between_members_as_percent_of_their_mean_size": 3.2}, "optB88-vdW against rev-vdW-DF2": {"on_each_member's_sign": {"agree": 2, "disagree": 0}, "on_each_pair's_order": {"agree": 1, "disagree": 0}, "mean_difference": 0.08, "mean_absolute_difference_as_percent_of_the_mean_size": 6.3, "mean_absolute_difference_in_changes_between_members_as_percent_of_their_mean_size": 12.9}, "RPBE against rev-vdW-DF2": {"on_each_member's_sign": {"agree": 2, "disagree": 0}, "on_each_pair's_order": {"agree": 1, "disagree": 0}, "mean_difference": 0.075, "mean_absolute_difference_as_percent_of_the_mean_size": 5.9, "mean_absolute_difference_in_changes_between_members_as_percent_of_their_mean_size": 22.6}}}]}